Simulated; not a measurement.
{"formula": "TlBO2", "space_group": "P4_1", "property": "orbital make-up of the electronic states", "method": {"name": "r²SCAN, with Löwdin's projections of the states", "program": "our DFT code", "known_error": "In our tests on 61 crystals, our DFT code and VASP agreed within 0.05 eV on a centre and 1 point on a share nine times in ten, but another choice of orbitals often changes a share by 10 to 60% of itself, and typically moves a centre by 0.1 eV, or by 0.3 for an early metal's d and 0.7 for a metal's p."}, "notes": ["Our DFT code projects the states on free atoms' orbitals, made orthogonal by Löwdin's method, and our own script averages over energy, so counts and shares are approximate.", "A shell's centre is the mean energy of the middle 80% of its filled states, over all its element's atoms, and its marks are the means around their 10% and 90% points. Its count includes its share of the bonds, so a formally empty shell has one too.", "What a shell has below the lowest energy that is counted, as in the 2s bands of N, O and F, is left out, so its count can be short.", "Energies are from the valence-band top, and states are counted down to −12 eV, or −17 for Tl 6s. A shell may have gaps between its marks, so its centre is a mean and needn't be a level. Weight in a distant band can pull a mark far out, and the centre too.", "The shares of the highest filled and the lowest empty state are means over any states that are degenerate with them. Those within 0.3 eV can differ, since a flatter band nearby can outweigh that state.", "The rest of the states lies in shells that aren't named, such as most elements' outer s, or in no orbital, as between the atoms.", "These states are calculated without spin–orbit coupling, which would split Tl 6p.", "The remaining notes are on the crystal's structure and ground state.", "The gap in r²SCAN is typically 20 to 30% too narrow, by our tests.", "With spin–orbit coupling a gap in r²SCAN is usually too narrow, so it needn't be nearer the real one than the gap without."], "values": {"filled_shells": {"Tl 6s": {"electrons_per_atom": 1.8, "centre_eV": -3.04, "lower_mark_eV": -5.5, "upper_mark_eV": -0.3}, "Tl 6p": {"electrons_per_atom": 0.6, "centre_eV": -2.46, "lower_mark_eV": -5.4, "upper_mark_eV": -0.5}, "B 2p": {"electrons_per_atom": 1.1, "centre_eV": -5.55, "lower_mark_eV": -7.9, "upper_mark_eV": -2.5}, "O 2p": {"electrons_per_atom": 4.9, "centre_eV": -3.36, "lower_mark_eV": -7.6, "upper_mark_eV": -0.8}}, "shares_within_0.3_eV_of_the_valence_band_top_percent": {"O 2p": 59, "Tl 6s": 32, "Tl 6p": 6, "B 2p": 1, "the rest": 2}, "shares_within_0.3_eV_of_the_conduction_band_bottom_percent": {"Tl 6p": 80, "O 2p": 7, "Tl 6s": 3, "B 2p": 1, "the rest": 8}, "shares_of_the_highest_filled_state_percent": {"O 2p": 61, "Tl 6s": 30, "Tl 6p": 7, "B 2p": 1, "the rest": 1}, "shares_of_the_lowest_empty_state_percent": {"Tl 6p": 82, "O 2p": 8, "B 2p": 1, "the rest": 9}}, "structure": {"cell": {"a": 7.423, "c": 9.381}, "sites": [["Tl", "4a", 0.0253, 0.2624, 0], ["Tl", "4a", 0.2664, 0.732, 0.1598], ["B", "4a", 0.1376, 0.5386, 0.7349], ["B", "4a", 0.406, 0.4532, 0.8847], ["O", "4a", 0.0411, 0.4504, 0.2134], ["O", "4a", 0.212, 0.499, 0.8666], ["O", "4a", 0.2545, 0.5736, 0.622], ["O", "4a", 0.4614, 0.5149, 0.025]], "relaxed_in": "r²SCAN", "starting_structure": "a measured one from the Crystallography Open Database"}, "ground_state": {"method": "r²SCAN", "program": "our DFT code", "energy_above_hull_meV_per_atom": 0, "magnetic_order": "none"}, "run_times": {"this_property": ["Our DFT code, r²SCAN single point with density of states (32 atoms, 48 k-points, 384-point k-mesh for the density of states): 97 s on 16 vCPUs (AMD EPYC)."]}}